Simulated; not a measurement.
{"formula": "Zr5GeSb2", "space_group": "I4/mcm", "property": "relaxed structure and formation energy", "method": {"name": "r²SCAN", "program": "dft", "known_error": "On compounds other than oxides and halides in our tests, it missed measured formation enthalpies by 0.06 eV per atom and volumes by 1.6% on average. Its competing phases and elements may have used any of our builds. Put on one zero, their energies agreed within 0.13 meV per atom in nine of ten, but about one magnetic run in fifty ended in another state."}, "notes": ["A learned potential took the relaxation's first steps, and DFT finished it. No distortion of lower symmetry was looked for, except any that an order of spins or orbitals brings, so the crystal may be unstable against one.", "The values with spin–orbit coupling rest on a further run, with no atom moved. All the others leave it out.", "The hull is built from a list of measured and predicted phases of these elements, in the same method. Most of those were relaxed by a learned potential and then loosely by DFT, which in a few left the potential's cell as it was.", "In our tests the cohesive energies of 22 transition metals missed by 0.4 eV per atom on average, and a compound carries its elements' errors in proportion.", "The states at the Fermi level are averaged over about 0.1 eV.", "A label such as Zr1 counts that element's sites, in the structure's order.", "The formation energy is relative to ω-Zr (lower in r²SCAN than its usual form), diamond Ge and rhombohedral Sb.", "Our list of phases has no other structure of this formula, so none was compared."], "structure": {"cell": {"a": 11.097, "c": 5.517}, "sites": [["Zr", "4b", 0, 0.5, 0.25], ["Zr", "16k", 0.0748, 0.2114, 0], ["Ge", "4a", 0, 0, 0.25], ["Sb", "8h", 0.1641, 0.6641, 0]], "relaxed_in": "r²SCAN", "before_relaxation": {"source": "a guess, made by putting other elements into another crystal's structure, and relaxing or resizing it with learned potentials", "space_group": "I4/mcm", "cell": {"a": 11.114, "c": 5.53}, "sites": [["Zr", "4b", 0, 0.5, 0.25], ["Zr", "16k", 0.0747, 0.2105, 0], ["Ge", "4a", 0, 0, 0.25], ["Sb", "8h", 0.164, 0.664, 0]]}}, "values": {"formation_energy_eV_per_atom": -0.843, "energy_above_hull_meV_per_atom": 1, "cohesive_energy_eV_per_atom": 5.52, "band_gap_eV": 0.0, "states_at_fermi_level_per_eV_per_atom": 0.58, "unenhanced_sommerfeld_coefficient_mJ_per_K2_per_mol_of_atoms": 1.38, "density_g_per_cm3": 7.55, "volume_Å3_per_atom": 21.23, "magnetic_order": "none", "formation_energy_with_spin_orbit_eV_per_atom": -0.843, "band_gap_with_spin_orbit_eV": 0.0, "states_at_fermi_level_with_spin_orbit_per_eV_per_atom": 0.59, "dimensions_of_bonding": 3, "is_polar": false, "nearest_neighbours_Å": {"Ge–Ge": 2.76, "Zr–Zr": 2.76, "Zr–Ge": 2.85, "Zr–Sb": 2.92}, "neighbours": {"Zr1": "10 Zr (2 at 2.76 and 8 at 3.58 Å) and 4 Sb at 2.92 Å", "Zr2": "2 Ge at 2.85 Å, 4 Sb (1 at 2.94, 1 at 2.99 and 2 at 3.24 Å) and 9 Zr at 3.22 to 3.58 Å", "Ge": "2 Ge at 2.76 Å and 8 Zr at 2.85 Å", "Sb": "10 Zr at 2.92 to 3.24 Å"}, "shortest_distances_of_other_pairs_Å": {"Sb–Sb": 3.86}, "lowest_mixture_of_other_formulas": [{"formula": "Zr10GeSb6", "space_group": "P-31m", "share_of_atoms": 0.398, "formation_energy_eV_per_atom": -0.876, "structure_is_by_analogy": true}, {"formula": "Zr6GeSb2", "space_group": "P-62m", "share_of_atoms": 0.352, "formation_energy_eV_per_atom": -0.798, "structure_is_by_analogy": true}, {"formula": "Zr5Ge2Sb", "space_group": "I4/mcm", "share_of_atoms": 0.25, "formation_energy_eV_per_atom": -0.861, "structure_is_from": "Alexandria"}], "energy_above_that_mixture_meV_per_atom": 1}, "notes_on_the_results": {"notes": ["The relaxed crystal is itself among the listed phases, one built by analogy with a form of Ti₅GeSb₂.", "No lower state came from starting with parallel spins."]}, "run_times": {"relaxation_and_ground_state": ["The learned potential PET-MAD, first guess at the structure, which DFT may not use (16 atoms): 19 s on 4 vCPUs (AMD EPYC).", "r²SCAN single point, 2 runs (16 atoms): 15 s (24 k-points, spin-polarised) and 15 s (160 k-points, light settings) on 4 vCPUs (AMD EPYC).", "r²SCAN single point, 3 runs (16 atoms): from 10 s (320 k-points) to 12 s (160 k-points, spin-polarised, light settings) on 16 vCPUs, summing to 33 s.", "r²SCAN relaxation (16 atoms, 160 k-points, 4 steps): 11 s on 16 vCPUs (AMD EPYC).", "r²SCAN single point with band energies (16 atoms, 160 k-points, bands at 82 k-points): 16 s on 16 vCPUs (AMD EPYC).", "r²SCAN single point with density of states (16 atoms, 81 k-points, 648-point k-mesh for the density of states): 14 s on 16 vCPUs (AMD EPYC).", "r²SCAN+SOC single point with density of states (16 atoms, 81 k-points, 648-point k-mesh for the density of states): 38 s on 16 vCPUs (AMD EPYC).", "Together these used 33 vCPU-minutes."]}}